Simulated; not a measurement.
{"formula": "HoMoO4F", "space_group": "P2_1/c", "property": "refractive index and optical absorption", "method": {"name": "r²SCAN by independent particles, moved to HSE06's gap, without excitons, local fields, phonons or spin–orbit coupling", "program": "our DFT code"}, "notes": ["The 4f electrons of Ho are held in the core, so every transition from or to them is missing, and the real crystal can absorb light below these onsets.", "The onsets share the error of HSE06's gap. In our tests on 35 oxides of early transition metals to which it gave over 4 eV, HSE06's gap was always wider than the measured one, mostly an edge of absorption, by 1.0 eV on average.", "Coordinates of k are in the reciprocal axes of the conventional cell.", "The remaining notes are on the crystal's structure and ground state.", "Ho is calculated as trivalent, with its 4f electrons held in the core, so their moment and levels are left out. Its PAW file is pslibrary's, regenerated with an added f projector that was set by agreement with VASP.", "The gap in r²SCAN is usually too narrow, but the 4f levels that are left out, above all Pr's and Tb's, can really lie inside a wide gap, and make the real one narrower still."], "structure": {"cell": {"a": 5.178, "b": 12.224, "c": 6.613, "beta": 113.17}, "sites": [["Ho", "4e", 0.1387, 0.0509, 0.3005], ["Mo", "4e", 0.4222, 0.1435, 0.8709], ["O", "4e", 0.1914, 0.0652, 0.9622], ["O", "4e", 0.2613, 0.6536, 0.4051], ["O", "4e", 0.3081, 0.2226, 0.2942], ["O", "4e", 0.4968, 0.0691, 0.6633], ["F", "4e", 0.0436, 0.5985, 0.9623]], "relaxed_in": "r²SCAN", "starting_structure": "a calculated one from the Materials Project"}, "values": {"refractive_index_at_long_wavelengths": 1.96, "electronic_permittivity": 3.84, "refractive_index_at_589_nm": 2.0, "refractive_index_at_589_nm_by_polarisation": {"at 27° from c": 1.96, "at 50° from a": 2.01, "along b": 2.03}, "birefringence_at_long_wavelengths": 0.068, "birefringence_at_589_nm": 0.075, "abbe_number": 31, "onset_of_direct_absorption_at_1_per_μm_eV": 5.38, "onset_above_band_gap_eV": 0.13, "onset_of_direct_absorption_at_10_per_μm_eV": 5.44, "direct_absorption_at_589_nm_per_μm": 0, "efficiency_of_an_ideal_solar_cell_0.5_μm_thick_by_direct_absorption_percent": 0.0}, "ground_state": {"method": "r²SCAN", "program": "our DFT code", "energy_above_hull_meV_per_atom": 0, "magnetic_order_without_4f_moments": "none"}, "notes_on_the_results": {"notes": ["Every transition is moved up by 1.10 eV, which makes the least direct gap 5.38 eV, as in HSE06. The band gap in HSE06 is 5.25 eV, and without phonons nothing is absorbed between the two.", "The transition across r²SCAN's least direct gap, at a point near k = (0.1, 0.1, −0.5), is weak: its Kane energy 2|p|²/m is 0.25 eV, as a mean over polarisations. That is summed over the 2 transitions within about 0.03 eV of the lowest. The first transition at that point whose mean Kane energy is 1 eV or more lies 0.46 eV higher. But absorption is strong just above that gap, so the transition across the least direct gap doesn't describe the edge.", "The polarisations' onsets lie close together: their spread, from where one reaches 1 per μm to where all do, is 0.01 eV.", "Up to 12 eV, the mean ε₂, smoothed, has peaks of 5.5 at 6.1 eV and 5.2 at 10.1 eV."], "on_the_method": {"known_error": "We have no test with 4f electrons held in the core, and in our tests on 54 other crystals with direct gaps over 1.2 eV, it missed the refractive index measured below the gap by 3% on average."}}, "run_times": {"this_property": ["Our DFT code, HSE06 single point with band energies (28 atoms, 12 k-points, bands at 7 k-points): 2.9 min on 16 vCPUs (AMD EPYC).", "Our DFT code, r²SCAN single point with independent-particle optics (28 atoms, 48 k-points, 123 empty bands): 15 min on 4 vCPUs (AMD EPYC).", "Our DFT code, r²SCAN single point with independent-particle optics (28 atoms, 48 k-points, 1 k-point for the optics, 88 empty bands): 20 s on 16 vCPUs (AMD EPYC).", "Together these used 1.8 vCPU-hours."]}}